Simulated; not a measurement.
{"formula": "K3LiNp2S6", "space_group": "C2/m", "property": "effective masses", "method": {"name": "r²SCAN+rVV10 without spin–orbit coupling or phonons, as the bare bands' conductivity masses, averaged over each edge's carriers at 300 K", "program": "The DFT code and BoltzTraP2 26.3.1"}, "notes": ["A carrier's mass is the harmonic mean over directions.", "The distance to the next band is the least at one k-point, among the states within 0.1 eV of the edge.", "The masses are averaged over magnetic domains.", "The moments are held in their order, which a real crystal may have lost at 300 K. Another order, even of nearly the same energy, can halve or double a heavy mass.", "Values are capped at 50 mₑ. A heavier mass is only rough, and the interpolation's noise can make it far too light.", "In reality an actinide's 5f bands are much changed by spin–orbit coupling and by correlation, which are left out, so the figures for any edge that is made of them are only a rough guide.", "The remaining notes are on the crystal's structure and ground state.", "A partly filled 5f shell has several states in r²SCAN, and a calculation can end in one that is up to 0.1 eV per atom above the lowest, with another gap and another ranking of the magnetic orders.", "The ground state's moments on neptunium are the spins alone, without the orbital moments that spin–orbit coupling brings. The real moments on neptunium, and their order, may be quite different, or they may vanish.", "r²SCAN puts the filled 5f levels of neptunium too high and the empty ones too low, so the real gap may be much wider than r²SCAN's.", "With spin–orbit coupling a gap in r²SCAN+rVV10 is usually too narrow, so it needn't be nearer the real one than the gap without.", "r²SCAN+rVV10 can choose the wrong magnetic order, or give one to a crystal that really has none."], "caution": "Some of these results are doubtful; see the notes after them.", "values": {"electron_mass_mₑ": 11, "electron_masses_by_direction_mₑ": {"along b": 4.9, "along a": 14, "normal to the ab plane": "over 50"}, "electron_density_of_states_mass_mₑ": 11, "effective_density_of_conduction_states_at_300_K_per_cm3": 9e+20, "distance_to_the_next_conduction_band_of_its_spin_eV": 0.04, "hole_mass_mₑ": 16, "hole_masses_by_direction_mₑ": {"along b": 9.9, "at 4° from [10−1]": 18, "at 9° from [101]": 38}, "hole_density_of_states_mass_mₑ": 14, "effective_density_of_valence_states_at_300_K_per_cm3": 1.4e+21, "distance_to_the_next_valence_band_of_its_spin_eV": 0.0}, "structure": {"cell": {"a": 6.981, "b": 12.101, "c": 7.578, "beta": 107.7}, "sites": [["K", "2a", 0, 0, 0], ["K", "4g", 0, 0.341, 0], ["Li", "2d", 0, 0.5, 0.5], ["Np", "4h", 0, 0.1672, 0.5], ["S", "4i", 0.2211, 0, 0.6996], ["S", "8j", 0.2418, 0.3259, 0.704]], "relaxed_in": "r²SCAN+rVV10", "starting_structure": "a calculated one from the Alexandria database"}, "ground_state": {"method": "r²SCAN+rVV10", "program": "dft", "energy_above_hull_meV_per_atom": 1, "magnetic_order": "antiferromagnetic"}, "notes_on_the_results": {"notes": ["Electrons: 4.89 mₑ along b, 13.5 along a and 2300 normal to the ab plane, with a harmonic mean of 10.8. Their density-of-states mass, with all bands and valleys, is 10.9 mₑ. At the edge's own wavevector, the next band of its spin lies 0.08 eV higher. Among the states within 0.1 eV of the edge, that vertical distance falls to about 0.04 eV.", "HSE06 puts a band edge in another valley, so the masses may differ from these.", "The gap of these bands, 1.14 eV, is well under HSE06's, 2.54, so their edges may be other states than the real ones, or have other shapes.", "The magnetic cell is twice as large as the crystal's primitive cell. That folds the bands, so the next band can be the same one, brought from another wavevector."], "on_the_method": {"known_error": "We have no test on magnets or on bands as narrow as its electrons' and holes', whose masses depend strongly on the functional, and whose real carriers often hop as small polarons."}}, "run_times": {"this_property": ["r²SCAN+rVV10 single point with band energies, 6 runs (24 atoms, 90 k-points, spin-polarised): from 5.3 min (bands at 1 k-point) to 25 min (bands at 320 k-points) on 16 vCPUs, summing to 71 min.", "BoltzTraP2, band interpolation and Boltzmann transport (24 atoms, 20 bands, 323 irreducible k-points): 8 s on 4 vCPUs (AMD EPYC).", "Together these used 19 vCPU-hours."]}}